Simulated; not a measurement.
{"formula": "CaZn3Al2", "space_group": "P6/mmm", "property": "electric field gradients and quadrupole couplings", "method": {"name": "r²SCAN", "program": "dft", "known_error": "In our tests on 74 crystals, 83 quadrupole couplings of various elements lay typically 10% from the measured ones, and within 25% four times in five, though small ones can be far off."}, "notes": ["The gradients are for atoms at rest. Vzz is the tensor's principal value of largest size. A coupling is the size of eQVzz/h, for the isotope's tabulated quadrupole moment Q (Stone, IAEA, INDC(NDS)-0833, 2021)."], "caution": "Some of these results are doubtful; see the notes after them.", "structure": {"cell": {"a": 5.463, "c": 4.138}, "sites": [["Ca", "1a", 0, 0, 0], ["Zn", "3g", 0.5, 0, 0.5], ["Al", "2c", "1/3", "2/3", 0]], "relaxed_in": "r²SCAN", "starting_structure": "a calculated one from the Alexandria database"}, "values": {"sites": {"Ca": {"Vzz_1e21_V_per_m2": 1.22, "asymmetry": 0.0, "isotope": "43Ca", "quadrupole_coupling_size_MHz": 1.2, "highest_NQR_line_MHz": 0.258}, "Zn": {"Vzz_1e21_V_per_m2": -1.02, "asymmetry": 0.77, "isotope": "67Zn", "quadrupole_coupling_size_MHz": 3.01, "highest_NQR_line_MHz": 0.827}, "Al": {"Vzz_1e21_V_per_m2": -1.55, "asymmetry": 0.0, "Vzz_axis": "along c", "isotope": "27Al", "quadrupole_coupling_size_MHz": 5.5, "highest_NQR_line_MHz": 1.65}}}, "ground_state": {"method": "r²SCAN", "program": "dft", "energy_above_hull_meV_per_atom": 92, "magnetic_order": "none"}, "notes_on_the_results": {"notes": ["By Löwdin's projections, Al's p orbital along the axis of Vzz holds 1.12 electrons, and the two across it 0.92 each on average. These counts move charge from anions to cations, so they compare only between sites with like neighbours, and to about 0.03 electron. In our tests such counts followed large changes of a gradient, but not always those of about 10%.", "At Ca and Zn, a coarser mesh of k-points may change the gradient by up to a quarter, or by 0.04 × 10²¹ V/m² where it is small."]}, "run_times": {"this_property": ["r²SCAN single point with electric field gradients, 2 runs (6 atoms): 17 s (2,160 k-points) and 31 s (4,500 k-points) on 4 vCPUs (Intel Xeon).", "r²SCAN single point (6 atoms, 972 k-points): 18 s on 4 vCPUs (Intel Xeon).", "Together these used 4.4 vCPU-minutes."]}}